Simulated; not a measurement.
{"property": "hyperfine couplings of a paramagnetic defect, as ESR and ENDOR would see them", "host": "silicon", "formula": "Si", "defect": "Al on a site of Si next to an interstitial Fe", "symbol": "Al_Si–Fe_i", "charge": 1, "spin_S": "2", "method": "Every coupling is calculated by DFT, and not measured, in the plane-wave PAW program VASP 6.6.1 (a patched build), with the tensors as in Szász, Hornos, Marsman and Gali (Phys. Rev. B 88, 075202). Each is under its method's name: the screened hybrid HSE06; DD-PBE0, an unscreened hybrid with a share of 1/ε∞ = 0.089 of exact exchange (with ε∞ from HSE06 in our DFT code); the meta-GGA r²SCAN; or the GGA PBEsol. With less exact exchange a trapped carrier tends to spread further. The cell has 216 sites, on r²SCAN's lattice from our DFT code, with the Γ point alone, a cutoff of 400 eV and the PAW files Al_GW, Fe_pv and Si_GW. The starting structure and the spin came from an earlier search over sites, shapes and spins, in r²SCAN and HSE06 in our DFT code. HSE06 relaxed it at that spin, aiming at forces under 0.05 eV/Å. Each method was then made self-consistent at that one structure and spin, from HSE06's orbitals. To show the one k-point's error, which is probably smaller in the hybrids, PBEsol was also run on a 2×2×2 Monkhorst–Pack mesh. The contact term includes VASP's perturbative term for the core's polarisation at Fe, which VASP finds with a GGA's potential in every method. It leaves out the frozen core's polarisation at Al and Si. No zero-field splitting is given, since this method can't give one for spins on heavier atoms or on separate anions. The calculation is scalar-relativistic, with no spin–orbit coupling, and so has no g shift and no orbital term. It has no vibrations either. Nuclear spins, moments and abundances are from EasySpin's table, after Stone (IAEA INDC(NDS)-0658 and 0650).", "lab_check": "For transition-metal guests' own nuclei, the method missed its check against 28 measured couplings: HSE06's median error in a coupling's size was 39%, with 8 within 30%. DD-PBE0's was 39%, r²SCAN's 51% and PBEsol's 48%. Even the 16 d³ and d⁵ ions of V to Fe, which have little orbital moment, were all too small in size in HSE06, by 30 to 57%. The 5 d⁷ and d⁸ ions of Co, Ni and Cu, whose orbital term is left out, were all too large, by 15 to 216%. For nuclei other than transition-metal guests' own, the method passed its check against 73 measured couplings of 45 centres: HSE06's median error in a coupling's size was 7%, with 65 within 30%. DD-PBE0's was 7%, r²SCAN's 10% and PBEsol's 19%. HSE06's median error in 16 measured quadrupole couplings' sizes was 8%, and 58 of 71 centres had the point group of their source's model. Signs weren't checked, and many of the measured values were read from abstracts or from others' tables. Another 8 measured centres have no finished calculation.", "known_error": "In tests in HSE06 on a few centres, the largest coupling of the atom with the most spin changed by up to 7% in a cell twice as large (5 centres, in SiC, AlN, Si₃N₄ and HfO₂), by up to 3% with a higher cutoff and finer grids (9 centres), and by under 1% when relaxed further (10). In the first two of those tests, weaker couplings changed by up to 11% and 6%. All of those were at the Γ point. For five more centres in smaller cells of InGaZnO₄, In₂O₃ and ZnO, three of them at a mean-value point, the higher cutoff and finer grids changed none by over 4%. In narrower gaps the spin reaches further, and the errors are larger: for Se⁺ in Si, in PBEsol, 512 sites on a mesh changed the nearest Si's coupling by about 20%, and a weaker one by over a factor of two. Each PAW file was tested on a few small radicals or free ions, against all-electron X2C in PySCF in the same functional, with the coupling's operator by our own code. Each isotope below has VASP's error in a for the worst test with s-like spin, and for the worst with pure p or d spin, whose a comes from polarisation alone, where there was such a test. Those errors are percentages of the all-electron HSE06 value, and a positive one lies on the side away from zero. With p or d spin, much of r²SCAN's and PBEsol's difference from HSE06 in a is this error in the core's treatment, so b and the atoms' spins compare the functionals more fairly. The field gradients weren't tested in that way. Quadrupole couplings of B, Zn, Ga, Ge and In may be somewhat off. Searching 61 defects again, with three times the random moves, found a lower state at 7 of their 183 stable charges (4%).", "definitions": "Couplings are for H = S·A·I, with the state's whole spin S, and include the sign of the isotope's magnetic moment. The isotropic part a is the contact term. The axial part b is half of the dipolar principal value of largest size, so an axial tensor has a + 2b along its axis and a − b across it. At g = 2, 28.0 MHz splits a line by 1 mT. Vzz is the electric field gradient's principal value of largest size, and η is |Vxx − Vyy|/|Vzz|. In the methods other than HSE06, b and Vzz are from the principal values whose axes lie nearest to HSE06's. An atom's spin is the net spin, in electrons, of all the space that is nearer to it than to any other atom, so a vacancy's is shared among its neighbours. The parts by angular momentum are those within its PAW sphere, which misses much of a diffuse orbital and can take in some of a neighbour's. Places are in Å from the defect's middle. They and the axes are in the Cartesian frame of the primitive cell below. A small v is a vacancy.", "notes": ["Spin lies in the d shell of Fe. Except in high-spin d⁵ and octahedral d³, the missing orbital term can change its couplings by up to a factor of three, or even their sign.", "The quadrupole coupling of Al may be somewhat too small, through its PAW file."], "structure_in_HSE06": {"in_words": "One Al lies on a 4-fold site of Si, with 4 Si at 2.37 to 2.51 Å and 1 Fe at 2.45 Å. One Fe lies between the sites, with 1 Al at 2.45 Å and 9 Si at 2.47 to 2.90 Å. Those two atoms are 2.45 Å apart.", "atoms_as_element_x_y_z_spin": ["Al -0.78 0.67 -0.67 0.08", "Fe 0.78 -0.67 0.67 3.16", "Si -2.09 2.06 -2.06 0.02", "Si -2.02 -0.84 0.84 0.02", "Si 2.18 -2.26 -0.60 0.04", "Si 2.18 0.60 2.26 0.04", "Si 0.80 1.93 0.83 0.09", "Si 0.80 -0.83 -1.93 0.09", "Si -0.64 -2.20 2.20 0.03", "Si 3.50 -0.80 0.80 0.03", "Si 0.75 -3.56 0.80 0.01", "Si 0.75 -0.80 3.56 0.01"]}, "spin_on_all_atoms_by_element": {"HSE06": {"Al": 0.08, "Fe": 3.16, "Si": 0.76}, "DD-PBE0": {"Al": 0.1, "Fe": 2.77, "Si": 1.13}, "r²SCAN": {"Al": 0.1, "Fe": 2.8, "Si": 1.11}, "PBEsol": {"Al": 0.11, "Fe": 2.34, "Si": 1.55}, "PBEsol on the mesh": {"Al": 0.11, "Fe": 2.49, "Si": 1.4}}, "isotopes": {"⁵⁷Fe": {"I": "1/2", "γ/2π_MHz/T": 1.379, "natural_abundance_percent": 2.119, "tests_on_radicals": {"with pure d spin": {"all_electron_a_in_HSE06_MHz": -40.0, "VASP's_error_percent": {"HSE06": -3, "r²SCAN": 23, "PBEsol": 2}}}}, "²⁷Al": {"I": "5/2", "γ/2π_MHz/T": 11.103, "Q_barn": 0.1466, "natural_abundance_percent": 100.0, "tests_on_radicals": {"with s-like spin": {"all_electron_a_in_HSE06_MHz": 640, "VASP's_error_percent": {"HSE06": -1, "r²SCAN": -5, "PBEsol": 0}}, "with pure p spin": {"all_electron_a_in_HSE06_MHz": -118, "VASP's_error_percent": {"HSE06": 4, "r²SCAN": 11, "PBEsol": -4}}, "VASP's_error_in_b_in_HSE06_percent": 0}}, "²⁹Si": {"I": "1/2", "γ/2π_MHz/T": -8.465, "natural_abundance_percent": 4.6832, "tests_on_radicals": {"with s-like spin": {"all_electron_a_in_HSE06_MHz": -416, "VASP's_error_percent": {"HSE06": 1, "r²SCAN": -5, "PBEsol": 2}}, "with pure p spin": {"all_electron_a_in_HSE06_MHz": -145, "VASP's_error_percent": {"HSE06": 3, "r²SCAN": -15, "PBEsol": 8}}, "VASP's_error_in_b_in_HSE06_percent": -1}}}, "about_the_shells": "No symmetry was imposed on the runs. The approximate point group has those of the crystal's operations that keep the nearby atoms within 0.07 Å (0.2 Å in a flexible network, if its bonds match), and the main spins and their couplings within 15%, in HSE06 or on a mesh if one was run. Spins and tensors are averaged over it, since the supercell and its k-point often have less symmetry than the defect. Where they split like nuclei by more than that, the group found is too low. A shell is the nuclei of one element that lie about as far from the defect's middle and whose principal values match within about 5% of the largest, by symmetry or by chance. Its values are their mean, and its place, neighbours and axis are those of one of them. Only the defect's own atoms, those with the most spin and the most strongly coupled are given, and none that lies nearly as close to the defect's image in the next cell. The values are for one frozen structure, whose spin can be gathered on fewer atoms than ESR finds. A real centre that hops or tunnels between like distortions shows their average, and one on another of the host's sites may differ.", "approximate_point_group": "Cs", "shells": [{"nucleus": "⁵⁷Fe", "count": 1, "role": "the defect's own and the one with the most spin in HSE06", "place_Å": "0.78 -0.67 0.67", "neighbours": "1 Al at 2.45 Å and 9 Si at 2.47 to 2.90 Å", "spin_on_each_atom": {"HSE06": 3.16, "DD-PBE0": 2.769, "r²SCAN": 2.8, "PBEsol": 2.34, "PBEsol on the mesh": 2.487}, "spin_in_its_sphere_in_HSE06": {"s": 0.018, "p": 0.016, "d": 3.115}, "isotropic_a_MHz": {"HSE06": -13.0, "DD-PBE0": -10.9, "r²SCAN": -8.29, "PBEsol": -9.02, "PBEsol on the mesh": -9.03}, "core's_part_of_a_in_HSE06_MHz": -26.1, "axial_b_MHz": {"HSE06": -3.36, "DD-PBE0": -1.81, "r²SCAN": -1.44, "PBEsol": -0.59, "PBEsol on the mesh": -1.16}, "principal_values_in_HSE06_MHz": [-19.7, -9.92, -9.42], "axis_of_b_in_HSE06": "0.61 0.56 -0.56"}, {"nucleus": "²⁷Al", "count": 1, "role": "the defect's own", "place_Å": "-0.78 0.67 -0.67", "from_the_nearest_atom_with_the_most_spin_Å": 2.45, "neighbours": "4 Si at 2.37 to 2.51 Å and 1 Fe at 2.45 Å", "spin_on_each_atom": {"HSE06": 0.08, "DD-PBE0": 0.099, "r²SCAN": 0.095, "PBEsol": 0.11, "PBEsol on the mesh": 0.11}, "spin_in_its_sphere_in_HSE06": {"s": -0.002, "p": 0.024, "d": 0.002}, "isotropic_a_MHz": {"HSE06": -5.4, "DD-PBE0": -4.63, "r²SCAN": -0.7, "PBEsol": -1.57, "PBEsol on the mesh": -1.65}, "axial_b_MHz": {"HSE06": 1.56, "DD-PBE0": 1.42, "r²SCAN": 1.45, "PBEsol": 1.08, "PBEsol on the mesh": 1.18}, "principal_values_in_HSE06_MHz": [-8.34, -5.59, -2.27], "quadrupole_coupling_eQVzz/h_MHz": {"HSE06": -14.9, "DD-PBE0": -14.3, "r²SCAN": -14.2, "PBEsol": -13.5, "PBEsol on the mesh": -13.6}, "η_in_HSE06": 0.43}, {"nucleus": "²⁹Si", "count": 2, "place_Å": "0.80 1.93 0.83", "from_the_nearest_atom_with_the_most_spin_Å": 2.61, "neighbours": "3 Si at 2.35 to 2.40 Å, 1 Al at 2.51 Å and 1 Fe at 2.61 Å", "spin_on_each_atom": {"HSE06": 0.09, "DD-PBE0": 0.098, "r²SCAN": 0.094, "PBEsol": 0.082, "PBEsol on the mesh": 0.091}, "spin_in_its_sphere_in_HSE06": {"s": 0.005, "p": 0.037}, "isotropic_a_MHz": {"HSE06": -10.5, "DD-PBE0": -8.33, "r²SCAN": -10.7, "PBEsol": -6.53, "PBEsol on the mesh": -8.29}, "axial_b_MHz": {"HSE06": -3.31, "DD-PBE0": -3.49, "r²SCAN": -3.41, "PBEsol": -2.85, "PBEsol on the mesh": -3.03}, "principal_values_in_HSE06_MHz": [-17.2, -7.67, -6.8], "axis_of_b_in_HSE06": "0.67 0.21 0.71"}, {"nucleus": "²⁹Si", "count": 1, "place_Å": "-2.02 -0.84 0.84", "from_the_nearest_atom_with_the_most_spin_Å": 2.8, "neighbours": "3 Si at 2.35 to 2.36 Å, 1 Al at 2.46 Å and 1 Fe at 2.80 Å", "spin_on_each_atom": {"HSE06": 0.02, "DD-PBE0": 0.032, "r²SCAN": 0.029, "PBEsol": 0.041, "PBEsol on the mesh": 0.042}, "spin_in_its_sphere_in_HSE06": {"s": 0.004, "p": 0.007, "d": 0.001}, "isotropic_a_MHz": {"HSE06": -9.45, "DD-PBE0": -9.51, "r²SCAN": -10.5, "PBEsol": -9.37, "PBEsol on the mesh": -10.3}, "axial_b_MHz": {"HSE06": -0.93, "DD-PBE0": -0.97, "r²SCAN": -0.96, "PBEsol": -0.96, "PBEsol on the mesh": -1.14}, "principal_values_in_HSE06_MHz": [-11.3, -8.64, -8.4], "axis_of_b_in_HSE06": "0.74 0.48 -0.48"}, {"nucleus": "²⁹Si", "count": 1, "place_Å": "3.50 -0.80 0.80", "from_the_nearest_atom_with_the_most_spin_Å": 2.73, "neighbours": "4 Si at 2.36 to 2.41 Å and 1 Fe at 2.73 Å", "spin_on_each_atom": {"HSE06": 0.033, "DD-PBE0": 0.038, "r²SCAN": 0.034, "PBEsol": 0.034, "PBEsol on the mesh": 0.039}, "spin_in_its_sphere_in_HSE06": {"s": 0.003, "p": 0.015, "d": 0.001}, "isotropic_a_MHz": {"HSE06": -6.05, "DD-PBE0": -5.1, "r²SCAN": -6.52, "PBEsol": -4.15, "PBEsol on the mesh": -5.15}, "axial_b_MHz": {"HSE06": -1.32, "DD-PBE0": -1.39, "r²SCAN": -1.33, "PBEsol": -1.17, "PBEsol on the mesh": -1.24}, "principal_values_in_HSE06_MHz": [-8.68, -5.27, -4.18], "axis_of_b_in_HSE06": "0.00 0.71 0.71"}, {"nucleus": "²⁹Si", "count": 2, "place_Å": "0.75 -3.56 0.80", "from_the_nearest_atom_with_the_most_spin_Å": 2.9, "neighbours": "4 Si at 2.36 to 2.40 Å and 1 Fe at 2.90 Å", "spin_on_each_atom": {"HSE06": 0.006, "DD-PBE0": 0.008, "r²SCAN": 0.002, "PBEsol": 0.013, "PBEsol on the mesh": 0.015}, "spin_in_its_sphere_in_HSE06": {"s": 0.002, "p": 0.002, "d": 0.002}, "isotropic_a_MHz": {"HSE06": -5.65, "DD-PBE0": -5.61, "r²SCAN": -5.8, "PBEsol": -5.47, "PBEsol on the mesh": -6.16}, "axial_b_MHz": {"HSE06": -0.57, "DD-PBE0": -0.49, "r²SCAN": -0.46, "PBEsol": -0.51, "PBEsol on the mesh": -0.53}, "principal_values_in_HSE06_MHz": [-6.8, -5.2, -4.96], "axis_of_b_in_HSE06": "0.09 1.00 -0.04"}, {"nucleus": "²⁹Si", "count": 2, "place_Å": "3.54 1.98 3.58", "from_the_nearest_atom_with_the_most_spin_Å": 4.81, "neighbours": "4 Si at 2.34 to 2.36 Å", "spin_on_each_atom": {"HSE06": 0.032, "DD-PBE0": 0.036, "r²SCAN": 0.036, "PBEsol": 0.033, "PBEsol on the mesh": 0.036}, "spin_in_its_sphere_in_HSE06": {"s": 0.002, "p": 0.014, "d": 0.001}, "isotropic_a_MHz": {"HSE06": -3.65, "DD-PBE0": -2.75, "r²SCAN": -3.89, "PBEsol": -1.97, "PBEsol on the mesh": -3.45}, "axial_b_MHz": {"HSE06": -1.32, "DD-PBE0": -1.46, "r²SCAN": -1.46, "PBEsol": -1.24, "PBEsol on the mesh": -1.34}, "principal_values_in_HSE06_MHz": [-6.3, -2.34, -2.31], "axis_of_b_in_HSE06": "0.57 0.57 0.59"}, {"nucleus": "²⁹Si", "count": 2, "place_Å": "2.18 -2.26 -0.60", "from_the_nearest_atom_with_the_most_spin_Å": 2.47, "neighbours": "4 Si at 2.34 to 2.41 Å and 1 Fe at 2.47 Å", "spin_on_each_atom": {"HSE06": 0.038, "DD-PBE0": 0.057, "r²SCAN": 0.052, "PBEsol": 0.067, "PBEsol on the mesh": 0.07}, "spin_in_its_sphere_in_HSE06": {"s": -0.001, "p": 0.012, "d": 0.004}, "isotropic_a_MHz": {"HSE06": 3.2, "DD-PBE0": 3.05, "r²SCAN": 0.21, "PBEsol": 1.96, "PBEsol on the mesh": 1.38}, "axial_b_MHz": {"HSE06": 1.0, "DD-PBE0": 1.09, "r²SCAN": 1.15, "PBEsol": 1.09, "PBEsol on the mesh": 1.07}, "principal_values_in_HSE06_MHz": [5.2, 3.07, 1.33]}], "agreement_between_methods": {"about": "Each is against HSE06. The overlap is 1 − Σ|s − s′|/Σ(|s| + |s′|) over all atoms, and is 1 where their spins are the same. The counts and the mean are over the shells above that have a principal value of 5 MHz or more in HSE06, and the mean is of the changes' sizes, in the principal value whose axis lies nearest to that of HSE06's largest.", "DD-PBE0": {"overlap_of_the_atoms'_spins": 0.9, "shells_with_the_same_sign_of_a": "8 of 8", "same_strongest_shell": false, "mean_change_in_the_largest_principal_value_percent": 9}, "r²SCAN": {"overlap_of_the_atoms'_spins": 0.91, "shells_with_the_same_sign_of_a": "8 of 8", "same_strongest_shell": false, "mean_change_in_the_largest_principal_value_percent": 22}, "PBEsol": {"overlap_of_the_atoms'_spins": 0.79, "shells_with_the_same_sign_of_a": "8 of 8", "same_strongest_shell": false, "mean_change_in_the_largest_principal_value_percent": 26}}, "host_crystal": {"space_group": "Fd-3m", "primitive_cell_Å": ["0.0000 2.7221 -2.7221", "-2.7221 -2.7221 0.0000", "0.0000 2.7221 2.7221"], "supercell_matrix": [[-3, -6, -3], [-3, 0, 3], [-3, 0, -3]], "nearest_image_Å": 16.3}, "run_times": ["a rough start in PBEsol or PBEsol+U, an HSE06 relaxation, and the couplings in HSE06 and then in the three other methods, and in PBEsol on a mesh, in VASP (217 atoms): 8,427 s on 32 vCPUs (AMD EPYC)."]}